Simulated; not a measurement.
{"formula": "CaAlGeF", "space_group": "P4/nmm", "property": "phonon spectrum", "method": {"name": "harmonic phonons by finite displacements in r²SCAN", "program": "The DFT code for the forces and phonopy 4.13 for the interpolation, with our own scripts for the force constants and sums", "known_error": "In our tests of r²SCAN on insulators without moments, the highest optical frequency at Γ, without any longitudinal shift, was typically 1.3% from the measured one (91 crystals) and the entropy at 298 K 1.2% (62), with nine in ten within about 6 and 4%, but one soft polar mode was 30% too low."}, "notes": ["The force constants are from frozen waves at 7 distinct wavevectors, on a superlattice that is at least 11 Å across.", "The sums over the modes are given whether or not the crystal survives to each temperature, and leave out anharmonicity and thermal expansion.", "An instability between the calculated wavevectors could be missed, as could a weak one to a uniform strain.", "The Debye temperature is that of a Debye spectrum with the same mean frequency, and can lie far from the usual one, which rests on the sound waves.", "The dispersion's lines are in the reciprocal axes of the conventional cell, and run from Γ up to the wave that doubles the primitive cell. A point with * is interpolated, which is least sure for the lowest branches, and can make a real mode imaginary. Without the LO–TO splitting, its longitudinal modes may be too low at ζ = 0, and any interpolated point is less sure."], "caution": "Some of these results are doubtful; see the notes after them.", "structure": {"origin_choice": 2, "cell": {"a": 4.002, "c": 8.962}, "sites": [["Ca", "2c", 0.25, 0.25, 0.3614], ["Al", "2a", 0.75, 0.25, 0], ["Ge", "2c", 0.25, 0.25, 0.8209], ["F", "2b", 0.75, 0.25, 0.5]], "relaxed_in": "r²SCAN", "starting_structure": "a calculated one from the Alexandria database"}, "values": {"has_imaginary_modes": false, "highest_frequency_cm-1": 395, "optical_frequencies_at_gamma_cm-1": [82, 82, 112, 112, 116, 163, 163, 190, 227, 237, 238, 244, 244, 249, 249, 274, 308, 308, 344, 344, 365], "frequencies_at_zone_boundary_cm-1": {"Z": [48, 48, 51, 51, 77, 95, 125, 125, 158, 158, 194, 229, 235, 240, 245, 245, 249, 249, 308, 308, 337, 343, 343, 363], "M": [87, 87, 142, 142, 146, 146, 166, 166, 174, 174, 200, 200, 214, 214, 243, 243, 245, 245, 267, 267, 329, 329, 395, 395], "X": [91, 91, 105, 105, 126, 126, 132, 132, 179, 179, 227, 227, 245, 245, 270, 270, 274, 274, 295, 295, 302, 302, 349, 349], "A": [95, 95, 143, 143, 146, 146, 163, 163, 177, 177, 200, 200, 214, 214, 240, 240, 247, 247, 266, 266, 331, 331, 393, 393], "R": [95, 95, 107, 107, 112, 112, 130, 130, 185, 185, 225, 225, 244, 244, 270, 270, 274, 274, 296, 296, 302, 302, 353, 353]}, "dispersion_cm-1": {"(ζ, 0, 0)": {"ζ = 0": [0, 0, 0, 82, 82, 112, 112, 116, 163, 163, 190, 227, 237, 238, 244, 244, 249, 249, 274, 308, 308, 344, 344, 365], "ζ = 1/8*": [23, 30, 59, 89, 92, 103, 117, 138, 161, 173, 190, 226, 229, 235, 247, 254, 254, 267, 269, 305, 307, 336, 340, 361], "ζ = 1/4*": [58, 58, 97, 98, 108, 111, 122, 152, 165, 189, 198, 214, 233, 237, 255, 259, 266, 269, 296, 299, 303, 312, 330, 359], "ζ = 3/8*": [84, 84, 98, 104, 119, 124, 131, 141, 177, 182, 218, 222, 241, 250, 250, 264, 283, 285, 286, 289, 298, 318, 329, 357], "ζ = 1/2": [91, 91, 105, 105, 126, 126, 132, 132, 179, 179, 227, 227, 245, 245, 270, 270, 274, 274, 295, 295, 302, 302, 349, 349]}, "(ζ, ζ, 0)": {"ζ = 0": [0, 0, 0, 82, 82, 112, 112, 116, 163, 163, 190, 227, 237, 238, 244, 244, 249, 249, 274, 308, 308, 344, 344, 365], "ζ = 1/8*": [32, 50, 77, 89, 98, 105, 132, 143, 165, 176, 190, 223, 224, 232, 243, 253, 265, 265, 286, 296, 312, 328, 331, 362], "ζ = 1/4*": [71, 88, 94, 105, 122, 135, 157, 160, 174, 186, 205, 216, 221, 223, 245, 251, 259, 262, 286, 292, 302, 321, 344, 372], "ζ = 3/8*": [83, 92, 122, 128, 132, 160, 162, 165, 171, 182, 209, 214, 220, 234, 236, 239, 244, 246, 265, 269, 326, 329, 382, 387], "ζ = 1/2": [87, 87, 142, 142, 146, 146, 166, 166, 174, 174, 200, 200, 214, 214, 243, 243, 245, 245, 267, 267, 329, 329, 395, 395]}, "(0, 0, ζ)": {"ζ = 0": [0, 0, 0, 82, 82, 112, 112, 116, 163, 163, 190, 227, 237, 238, 244, 244, 249, 249, 274, 308, 308, 344, 344, 365], "ζ = 1/8*": [13, 13, 24, 78, 78, 114, 114, 116, 163, 163, 190, 227, 233, 236, 244, 244, 249, 249, 287, 308, 308, 344, 344, 365], "ζ = 1/4*": [25, 25, 47, 71, 71, 112, 119, 119, 161, 161, 192, 228, 232, 236, 245, 245, 249, 249, 308, 308, 311, 343, 343, 364], "ζ = 3/8*": [38, 38, 61, 61, 66, 102, 123, 123, 159, 159, 194, 228, 235, 237, 245, 245, 249, 249, 308, 308, 329, 343, 343, 364], "ζ = 1/2": [48, 48, 51, 51, 77, 95, 125, 125, 158, 158, 194, 229, 235, 240, 245, 245, 249, 249, 308, 308, 337, 343, 343, 363]}}, "density_of_states": {"bin_width_cm-1": 20, "percent_of_modes": [0, 0, 1, 3, 8, 6, 8, 6, 6, 5, 5, 11, 10, 8, 6, 6, 5, 2, 3, 1]}, "mean_frequency_cm-1": 213, "mean_frequency_by_element_cm-1": {"Ca": 172, "Al": 272, "Ge": 154, "F": 252}, "debye_temperature_of_the_mean_frequency_K": 408, "widest_gap_cm-1": 0, "zero_point_energy_meV_per_atom": 39.6, "vibrational_free_energy_meV_per_atom": {"50 K": 39, "100 K": 37, "200 K": 22, "298 K": -2, "600 K": -118, "1000 K": -331}, "vibrational_entropy_J_per_K_mol_atoms": {"50 K": 2.0, "100 K": 7.8, "200 K": 19.4, "298 K": 28.0, "600 K": 44.5, "1000 K": 57.1}, "isochoric_heat_capacity_J_per_K_mol_atoms": {"50 K": 4.6, "100 K": 12.6, "200 K": 20.3, "298 K": 22.6, "600 K": 24.3, "1000 K": 24.7}, "isochoric_specific_heat_at_298_K_J_per_g_K": 0.57, "mean_on_site_force_constant_N_per_m": {"Ca": 79, "Al": 128, "Ge": 122, "F": 75}, "rms_displacement_along_one_axis_at_298_K_Å": {"Ca": 0.105, "Al": 0.096, "Ge": 0.095, "F": 0.104}, "rms_displacement_along_one_axis_at_0_K_Å": {"Ca": 0.054, "Al": 0.053, "Ge": 0.043, "F": 0.063}, "rms_displacement_by_axis_at_298_K_Å": {"Ca": {"c": 0.114, "perpendicular to c": 0.1}, "Al": {"c": 0.117, "perpendicular to c": 0.084}, "Ge": {"c": 0.099, "perpendicular to c": 0.093}, "F": {"c": 0.112, "perpendicular to c": 0.1}}}, "ground_state": {"method": "r²SCAN", "program": "dft", "energy_above_hull_meV_per_atom": 42, "magnetic_order": "none"}, "notes_on_the_results": {"notes": ["With so small a gap the electrons are smeared by 0.15 eV, as a metal's are, which can put some of them across it.", "The band gap in r²SCAN is too small for Born charges, so the LO–TO splitting is left out near Γ, and the top of each band of modes may be too low. So may the highest frequency, and any gap between the bands may be too wide or not be real.", "The zone's boundary is listed only where a wave doubles the cell. The softest mode there has 70% of its kinetic energy on Ge and 30% on Al, and moves the atoms mostly perpendicular to c.", "The spectrum has no gap wider than 6 cm⁻¹.", "The remaining notes are on the crystal's structure and ground state.", "In r²SCAN, a gap as narrow as this crystal's is often half the real one, or less."]}, "run_times": {"this_property": ["r²SCAN single point (8 atoms, 576 k-points): 23 s on 4 vCPUs (Intel Xeon).", "r²SCAN single point, 30 runs: from 19 s (16 atoms, 288 k-points) to 2.4 min (32 atoms, 144 k-points) on 16 vCPUs, summing to 27 min.", "phonopy, phonon spectrum and thermal properties from given force constants (8 atoms): 2 s on 4 vCPUs (AMD EPYC).", "phonopy, phonon density of states from given force constants (8 atoms): 1 s on 4 vCPUs (AMD EPYC).", "phonopy, phonon dispersion from given force constants (8 atoms): 1 s on 4 vCPUs (AMD EPYC).", "Together these used 7.2 vCPU-hours."]}}